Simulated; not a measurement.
{"formula": "EuCo2Ga8", "space_group": "Pbam", "property": "Bader charges", "method": {"name": "r²SCAN, with Bader's analysis of the density", "program": "our DFT code", "known_error": "In our tests on over 100 crystals, our DFT code's and VASP's mean charges of an element differed by 0.01 e in the median, and by about 0.3 e at most, in perchlorates, where our DFT code's match a calculation with all the electrons."}, "notes": ["Sites are numbered by element in the order of the structure's list, and are given only where an element's atoms differ by 0.05 e or more.", "A Bader charge is not an oxidation state: in a salt it's usually smaller, and in an alloy it also counts how the atoms share the space.", "Our own script averages the atoms' charges, and gives any maximum of the density on a bond between two like atoms of a non-metal or metalloid to those atoms.", "Electrons between the atoms, as in an electride, count as an atom's unless the density has a maximum there.", "The remaining notes are on the crystal's structure and ground state.", "r²SCAN puts Eu's filled 4f levels too high, which narrows the gap of a compound of divalent Eu or closes it, and its volume can be 5% too small.", "r²SCAN can choose the wrong magnetic order in a metal."], "structure": {"cell": {"a": 12.292, "b": 14.257, "c": 3.994}, "sites": [["Eu", "4g", 0.1564, 0.1806, 0], ["Co", "4g", 0.0341, 0.5933, 0], ["Co", "4g", 0.1522, 0.9025, 0], ["Ga", "2a", 0, 0, 0], ["Ga", "2d", 0, 0.5, 0.5], ["Ga", "4g", 0.0988, 0.7451, 0], ["Ga", "4g", 0.161, 0.455, 0], ["Ga", "4h", 0.0247, 0.8668, 0.5], ["Ga", "4h", 0.0492, 0.3189, 0.5], ["Ga", "4h", 0.1636, 0.6198, 0.5], ["Ga", "4h", 0.1703, 0.0087, 0.5], ["Ga", "4h", 0.2388, 0.8251, 0.5]], "relaxed_in": "r²SCAN", "starting_structure": "a calculated one from the Materials Project"}, "values": {"mean_charges_e": {"Eu": 1.23, "Co": -0.56, "Ga": -0.01}, "charges_of_unlike_sites_e": {"Co1": -0.52, "Co2": -0.6, "Ga1": 0.02, "Ga2": 0.15, "Ga3": 0.01, "Ga4": 0.25, "Ga5": -0.14, "Ga6": -0.09, "Ga7": -0.13, "Ga8": -0.05, "Ga9": -0.06}, "mean_basin_volumes_Å3": {"Eu": 18.7, "Co": 13.4, "Ga": 16.2}}, "ground_state": {"method": "r²SCAN", "program": "our DFT code", "energy_above_hull_meV_per_atom": 0, "magnetic_order": "antiferromagnetic"}, "run_times": {"this_property": ["Our DFT code, r²SCAN single point with Bader charges (44 atoms, 132 k-points, spin-polarised): 24 min on 16 vCPUs (Intel Xeon)."]}}